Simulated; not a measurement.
{"formula": "La3FeGe2", "space_group": "Pnma", "property": "relaxed structure and formation energy", "method": {"name": "r²SCAN", "program": "dft", "known_error": "On magnetic metals in our tests, it missed measured formation enthalpies by 0.08 eV per atom and volumes by 2% on average. Its competing phases and elements may have used any of our builds. Put on one zero, their energies agreed within 0.13 meV per atom in nine of ten, but about one magnetic run in fifty ended in another state."}, "notes": ["The hull is built from a list of measured and predicted phases of these elements, in the same method. Most of those were relaxed by a learned potential and then loosely by DFT, which in a few left the potential's cell as it was.", "In our tests the cohesive energies of 22 transition metals missed by 0.4 eV per atom on average, and a compound carries its elements' errors in proportion.", "The states at the Fermi level are averaged over about 0.1 eV.", "A label such as La1 counts that element's sites, in the structure's order.", "The formation energy is relative to double hcp La, ferromagnetic bcc Fe and diamond Ge.", "Our list of phases has no other structure of this formula, so none was compared.", "r²SCAN puts the magnetic metals Cr, Fe and Co too low in energy beside many of their compounds, so one that has been made can seem unstable, most of all where that element is among its competing phases. In our tests, the formation energies of CoSb, Co₂P, Zr₂Co, HfCo₂, FeGe, FeSi and Cr₃Si lay about 0.1 to 0.2 eV per atom above measured ones, but those of Pt's alloys with Cr or Fe (CrPt₃, FePt, FePt₃ and Fe₃Pt) lay about as far below.", "r²SCAN can give a metal moments that are too large, or that the real one lacks, and can choose the wrong order."], "values": {"formation_energy_eV_per_atom": -0.638, "energy_above_hull_meV_per_atom": 122, "cohesive_energy_eV_per_atom": 4.67, "band_gap_eV": 0.0, "states_at_fermi_level_per_eV_per_atom": 0.56, "unenhanced_sommerfeld_coefficient_mJ_per_K2_per_mol_of_atoms": 1.33, "density_g_per_cm3": 6.34, "volume_Å3_per_atom": 26.97, "magnetic_order": "ferromagnetic", "kind_of_order_is_decided_in_this_method": true, "net_moment_μB_per_formula_unit": 1.08, "dimensions_of_bonding": 3, "is_polar": false, "nearest_neighbours_Å": {"Fe–Ge": 2.54, "La–Fe": 3.04, "La–Ge": 3.12}, "neighbours": {"La1": "1 Fe at 3.08 Å, 5 Ge (2 at 3.18, 2 at 3.21 and 1 at 3.43 Å) and 7 La at 3.95 to 4.16 Å", "La2": "2 Fe at 3.04 Å, 5 Ge (4 at 3.12 to 3.26 and 1 at 3.93 Å) and 3 La (1 at 3.80 and 2 at 3.84 Å)", "La3": "5 Ge (1 at 3.13, 2 at 3.26 and 2 at 3.29 Å), 3 Fe (1 at 3.16 and 2 at 3.19 Å) and 6 La (3 at 3.80, 2 at 3.84 and 1 at 4.05 Å)", "Fe": "3 Ge (1 at 2.54 and 2 at 2.57 Å) and 6 La at 3.04 to 3.19 Å", "Ge1": "1 Fe at 2.54 Å and 8 La (7 at 3.17 to 3.43 and 1 at 3.93 Å)", "Ge2": "2 Fe at 2.57 Å (116° apart) and 7 La at 3.12 to 3.29 Å"}, "lowest_mixture_of_other_formulas": [{"formula": "La4Ge3", "space_group": "I-43d", "share_of_atoms": 0.648, "formation_energy_eV_per_atom": -0.974, "structure_is_by_analogy": true}, {"formula": "La7Ge3", "space_group": "P6_3mc", "share_of_atoms": 0.185, "formation_energy_eV_per_atom": -0.696, "structure_is_from": "Alexandria"}, {"formula": "Fe", "share_of_atoms": 0.167}], "energy_above_that_mixture_meV_per_atom": 122}, "structure": {"cell": {"a": 12.211, "b": 4.366, "c": 12.142}, "sites": [["La", "4c", 0.0603, 0.25, 0.1215], ["La", "4c", 0.2089, 0.25, 0.7974], ["La", "4c", 0.3854, 0.25, 0.0556], ["Fe", "4c", 0.132, 0.25, 0.365], ["Ge", "4c", 0.3007, 0.25, 0.4869], ["Ge", "4c", 0.4643, 0.25, 0.8101]], "relaxed_in": "r²SCAN", "before_relaxation": {"source": "a guess, made by putting other elements into a known structure and scaling its cell", "space_group": "Pnma", "cell": {"a": 12.12, "b": 4.389, "c": 11.919}, "sites": [["La", "4c", 0.0578, 0.25, 0.125], ["La", "4c", 0.2175, 0.25, 0.8025], ["La", "4c", 0.3831, 0.25, 0.056], ["Fe", "4c", 0.1277, 0.25, 0.3663], ["Ge", "4c", 0.3015, 0.25, 0.4939], ["Ge", "4c", 0.4749, 0.25, 0.8114]]}}, "notes_on_the_results": {"notes": ["DFT reaches this structure both by itself and after a learned potential has taken the relaxation's first steps. No distortion of lower symmetry was looked for, except any that an order of spins or orbitals brings, so the crystal may be unstable against one."]}, "run_times": {"relaxation_and_ground_state": ["The learned potential PET-OMat, first guess at the structure, which DFT may not use (24 atoms): 9 s on 4 vCPUs (AMD EPYC).", "r²SCAN single point, 2 runs (24 atoms, 20 k-points, spin-polarised): 2.0 to 2.1 min each on 4 vCPUs (Intel Xeon).", "r²SCAN single point, 39 runs: from 22 s (24 atoms, 84 k-points, light settings) to 7.3 min (96 atoms, 24 k-points, spin-polarised, light settings) on 16 vCPUs, summing to 81 min.", "r²SCAN relaxation, 8 runs (spin-polarised): from 46 s (24 atoms, 24 k-points, 5 steps) to 5.1 min (24 atoms, 160 k-points, 6 steps) on 16 vCPUs (Intel Xeon), summing to 26 min.", "r²SCAN single point with band energies (24 atoms, 160 k-points, bands at 74 k-points, spin-polarised): 5.6 min on 16 vCPUs (Intel Xeon).", "Together these used 30 vCPU-hours."]}}